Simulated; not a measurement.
{"material": "ZnO with Ca on 25% of the cation sites, as a (0001) film at 0% biaxial strain", "series": ["ZnO with 12 X on cation sites, in a cell of 48 formula units, as a film at 0% strain: the element X changes", "ZnO with n Ca on cation sites, in a cell of 48 formula units, as a film at 0% strain: the number n changes", "ZnO with 12 Ca on cation sites, in a cell of 48 formula units, as a film: the strain changes"], "method": "Plane-wave PAW DFT in our DFT code, with static nuclei, in a neutral periodic cell of 48 formula units, Zn36Ca12O48. Structures were searched with the learned potential PET-MAD, which also proposed the steps, and relaxed on r²SCAN+rVV10's forces at the k-point (¼, ¼, ¼). Values in r²SCAN, PBEsol and LDA are each relaxed again in that functional, on its own lattice, and HSE06's are single points on the r²SCAN+rVV10 structures. Energies, gaps and charges are taken on four k-points that include Γ, after a search for lower electronic states, which also tries spin in the main method, and in the others if the gap is narrow. A gap is between the last filled and the first empty level there, a defect's included. The smooth cutoff is centred at 570 eV, or 510 eV in HSE06. The film is a bulk cell with no surfaces, whose plane is held at this strain from the same composition's stress-free wurtzite phase (positive is tensile). Its height is free. The cations are in one fixed quasi-random arrangement. Coordinations are Hoppe's effective ones, with their weighted bond lengths. The dopants' and vacancies' sites aren't searched again in the reversed state, so it can differ in energy. Uniform reversal is a climbing elastic band on which the columns of atoms along c are held in step. The atoms are otherwise free. A barrier is its top over the starting state. That top wasn't tested for a second unstable direction, so a lower way may lie beside it. The polarisation is half the charge that a reversal moves along c, by Berry phases. Those phases, and the images' and the reversed state's energies, are at (¼, ¼, ¼). The steepest slope is the field along c at which the band's own path would run downhill throughout. Nothing is relaxed in a field, so it only estimates the intrinsic coercive field. Real films switch by nuclei and moving walls, at lower fields. The free path holds no atoms, and its barrier depends on the cell's size. It was searched with PET-MAD, on which its way between the saddles rests. The other methods have only the saddle that is highest in the main one.", "known_errors": ["The checks against measurements give mean differences, for r²SCAN+rVV10 unless another method is named. Our marks were set beforehand. A value's is in brackets, and changes between compositions or stresses have to be within 50% of their size, with 80% going the right way.", "The polarisation, against the remanent one of AlScN, AlBN, AlYN, AlGdN, GaScN and ZnMgO films: 7% off on 15 values (mark 10%); the changes are 37% off; 6 of 6 go the right way. This met our marks.", "The steepest slope of a uniform reversal's energy against its polarisation, in stress-free cells, against alloy films' coercive fields: 4.0 times as large on 9 values (mark 50%). This missed our marks. In clamped AlScN it's 6 times. Films switch by nuclei and moving walls.", "That slope's relative changes, against those of coercive fields: the changes are 39% off; 12 of 14 go the right way. This met our marks.", "Barriers have no measured values. Other dopants weren't checked, nor the effects of vacancies.", "VASP's r²SCAN+rVV10 differs by 1% on 6 barriers (of 228 meV per formula unit on average).", "In undoped crystals, on 24 barriers (of 409 meV per formula unit on average), the differences from the RPA are 3% for r²SCAN+rVV10, 4% for r²SCAN, 8% for PBEsol, 4% for LDA and 2% for HSE06.", "The free path is searched twice, the second time harder, and the lower sound one is kept. ", "Our DFT code warns that the Berry phases' mesh is coarse, but 2×2×4 k-points changed 7 polarisations by 0.2% at most.", "Another quasi-random arrangement of the dopants changed 12 uniform barriers by 4% on average, and 19 meV per formula unit at most."], "starting_state": {"r²SCAN+rVV10": {"a_A": 3.37, "c_A": 5.202, "c_over_a": 1.543, "mean_u": 0.3941, "least_and_most_buckling_of_a_column_A": [0.26, 0.65], "volume_per_cation_site_A3": 25.59, "by_element": {"Zn": {"coordination": 4.0, "bond_A": 1.978, "bader_charge_e": 1.27}, "Ca": {"coordination": 4.1, "bond_A": 2.22, "bader_charge_e": 1.53}, "O": {"coordination": 3.7, "bond_A": 2.011, "bader_charge_e": -1.33}}, "mean_stress_in_the_plane_GPa": 0.1}, "gap_eV": {"r²SCAN+rVV10": 1.88, "HSE06": 3.15}}, "uniform_reversal": {"by the layered hexagonal structure": {"motion": "Each buckled layer flattens, and buckles the other way.", "barrier_meV_per_formula_unit": {"r²SCAN+rVV10": 154.7, "r²SCAN": 164.0, "PBEsol": 165.7, "LDA": 170.9, "HSE06": 199.6}, "polarisation_uC_per_cm2": {"r²SCAN+rVV10": 69.9, "r²SCAN": 70.3, "PBEsol": 72.2, "LDA": 73.4}, "steepest_slope_as_a_field_there_and_back_MV_per_cm": {"r²SCAN+rVV10": [20.7, 19.5], "r²SCAN": [20.3, 19.8], "PBEsol": [19.8, 19.3], "LDA": [21.7, 21.1]}, "reversed_state's_energy_meV_per_formula_unit": {"r²SCAN+rVV10": 5.2, "r²SCAN": 5.2, "PBEsol": 5.0, "LDA": 5.3}, "r²SCAN+rVV10": {"anions'_mean_travel_against_the_cations_A": 1.101, "effective_charge_of_an_anion_over_that_travel_e": -2.03, "images": {"charge_switched_uC_per_cm2": [0.0, 1.5, 4.9, 11.6, 25.0, 45.2, 70.0, 94.6, 114.9, 128.4, 135.1, 138.3, 139.9], "energy_meV_per_formula_unit": [0.0, 2.5, 11.9, 34.1, 74.1, 126.7, 154.8, 127.3, 75.7, 37.3, 16.5, 7.7, 5.2], "largest_force_left_eV_per_A": 0.04}}, "top": {"r²SCAN+rVV10": {"a_A": 3.37, "c_A": 4.79, "c_over_a": 1.421, "mean_u": 0.4999, "least_and_most_buckling_of_a_column_A": [-0.01, 0.02], "volume_per_cation_site_A3": 23.56, "by_element": {"Zn": {"coordination": 3.3, "bond_A": 1.927, "bader_charge_e": 1.28}, "Ca": {"coordination": 4.7, "bond_A": 2.212, "bader_charge_e": 1.52}, "O": {"coordination": 3.3, "bond_A": 1.971, "bader_charge_e": -1.34}}, "mean_stress_in_the_plane_GPa": -11.7}, "gap_eV": {"r²SCAN+rVV10": 2.19, "HSE06": 3.47}}}}, "lowest_free_path_found": {"search": "PET-MAD relaxed 10 paths, towards 1 reversed state. The one that was kept, by its r²SCAN+rVV10 top, began as the route by the layered hexagonal structure, taken by single columns. It has 16 high summits in PET-MAD, of which r²SCAN+rVV10 refined 1.", "barrier_meV_per_formula_unit": {"r²SCAN+rVV10": 46.2, "r²SCAN": 41.6, "PBEsol": 40.3, "LDA": 46.4, "HSE06": 38.0}, "r²SCAN+rVV10": {"barrier_eV_per_cell": 2.22, "barrier_over_the_lowest_uniform_one": 0.3, "columns_at_the_top": {"under a fifth of the way": 9, "on their way": 1, "over four fifths of the way": 14}}, "top": {"r²SCAN+rVV10": {"a_A": 3.37, "c_A": 5.292, "c_over_a": 1.57, "mean_u": 0.5246, "least_and_most_buckling_of_a_column_A": [-0.7, 0.71], "volume_per_cation_site_A3": 26.03, "by_element": {"Zn": {"coordination": 3.9, "bond_A": 1.972, "bader_charge_e": 1.27}, "Ca": {"coordination": 4.3, "bond_A": 2.234, "bader_charge_e": 1.54}, "O": {"coordination": 3.7, "bond_A": 2.007, "bader_charge_e": -1.34}}, "mean_stress_in_the_plane_GPa": -0.6}, "gap_eV": {"r²SCAN+rVV10": 1.86, "HSE06": 3.15}}}, "changes": {"from": "ZnO with Ca on 25% of the cation sites, stress-free", "the barrier to uniform reversal by the layered hexagonal structure, in meV per formula unit": {"r²SCAN+rVV10": 83.7, "r²SCAN": 83.3, "PBEsol": 86.4, "LDA": 94.7, "HSE06": 108.8, "methods_agree_on_the_sign": "yes"}, "the barrier on the lowest free path found, in meV per formula unit": {"r²SCAN+rVV10": 1.3, "r²SCAN": -1.2, "PBEsol": -1.4, "LDA": 0.5, "HSE06": -3.1, "methods_agree_on_the_sign": "too close to tell"}, "the polarisation that reverses by the layered hexagonal structure, in μC/cm²": {"r²SCAN+rVV10": 0.2, "r²SCAN": 0.1, "PBEsol": 0.1, "LDA": 0.1, "methods_agree_on_the_sign": "too close to tell"}}, "r²SCAN+rVV10_structure_at_the_top_by_the_layered_hexagonal_structure": {"cell_A": [[10.111, 0.0, 0.0], [0.0, 11.676, 0.0], [0.0, 0.0, 9.581]], "fractional_positions": {"Zn": "0.0042 0.0142 0.9751; 0.1503 0.2560 0.9714; 0.9938 0.1688 0.2296; 0.1883 0.4105 0.2238; 0.0025 0.0071 0.4717; 0.1527 0.2513 0.4744; 0.9791 0.1716 0.7177; 0.1750 0.4165 0.7175; 0.0211 0.4991 0.9591; 0.9734 0.6715 0.2328; 0.1731 0.9324 0.2169; 0.0170 0.5088 0.4840; 0.1311 0.7622 0.4746; 0.9639 0.6661 0.7169; 0.1668 0.9260 0.7300; 0.3272 0.1751 0.2228; 0.5270 0.4035 0.2300; 0.5077 0.2425 0.4804; 0.3474 0.4980 0.9699; 0.4692 0.7369 0.9724; 0.5121 0.9128 0.2263; 0.4744 0.7454 0.4740; 0.5182 0.9062 0.7214; 0.8274 0.2543 0.9778; 0.6680 0.1535 0.2259; 0.6812 0.9938 0.4745; 0.8235 0.2522 0.4684; 0.6727 0.1544 0.7268; 0.8604 0.4156 0.7207; 0.6967 0.5057 0.9781; 0.8031 0.7447 0.9698; 0.8540 0.9125 0.2402; 0.6961 0.5005 0.4670; 0.8052 0.7488 0.4751; 0.6510 0.6685 0.7222; 0.8544 0.9136 0.7063", "Ca": "0.1043 0.7664 0.9746; 0.3574 0.0020 0.9766; 0.5060 0.2582 0.9802; 0.3476 0.9994 0.4718; 0.3174 0.1717 0.7250; 0.5393 0.4189 0.7212; 0.2785 0.6564 0.2218; 0.3535 0.4913 0.4708; 0.2953 0.6691 0.7235; 0.7026 0.9802 0.9740; 0.8782 0.4184 0.2224; 0.6331 0.6646 0.2221", "O": "0.0039 0.0083 0.2249; 0.1590 0.2494 0.2239; 0.9912 0.1689 0.4725; 0.1627 0.4120 0.4641; 0.0024 0.0115 0.7221; 0.1324 0.2620 0.7234; 0.9899 0.1737 0.9755; 0.1805 0.4184 0.9779; 0.0588 0.5292 0.2223; 0.1182 0.7783 0.2193; 0.9762 0.6672 0.4781; 0.1584 0.9206 0.4769; 0.0181 0.5087 0.7206; 0.1139 0.7685 0.7290; 0.9456 0.6421 0.9723; 0.1675 0.9400 0.9691; 0.3449 0.0077 0.2250; 0.5030 0.2396 0.2244; 0.3293 0.1877 0.4777; 0.5439 0.4027 0.4811; 0.3457 0.9842 0.7203; 0.5140 0.2362 0.7333; 0.3149 0.1823 0.9705; 0.5211 0.4403 0.9668; 0.3609 0.4800 0.2282; 0.4527 0.7624 0.2328; 0.2987 0.6762 0.4758; 0.5282 0.9020 0.4786; 0.3398 0.4865 0.7142; 0.4896 0.7444 0.7136; 0.3029 0.6606 0.9716; 0.5222 0.8890 0.9685; 0.6789 0.9887 0.2222; 0.8266 0.2397 0.2368; 0.6673 0.1558 0.4704; 0.8569 0.4169 0.4696; 0.6832 0.9919 0.7268; 0.8198 0.2573 0.7097; 0.6820 0.1600 0.9810; 0.8547 0.4127 0.9739; 0.6837 0.4863 0.2175; 0.8165 0.7548 0.2402; 0.6421 0.6577 0.4682; 0.8454 0.9134 0.4734; 0.7175 0.5194 0.7278; 0.8092 0.7572 0.7055; 0.6433 0.6650 0.9771; 0.8877 0.8863 0.9733"}}, "run_times": ["one route's r²SCAN+rVV10 relaxations and elastic bands in our DFT code, with starts and steps from PET-MAD (96 atoms): 1,050 s on 8 vCPUs (AMD EPYC 9755).", "a search for paths with PET-MAD, and its r²SCAN+rVV10 saddles in our DFT code, 2 runs (96 atoms): 1,790 to 5,629 s each on 16 vCPUs (AMD EPYC 9755, Intel Xeon 6975P-C).", "r²SCAN+rVV10 single points in our DFT code, with a search for lower electronic states and Bader charges (96 atoms): 450 s on 8 vCPUs (AMD EPYC 9755).", "the phases, bands and saddle relaxed again in r²SCAN, in our DFT code, with steps from PET-MAD (96 atoms): 729 s on 8 vCPUs (AMD EPYC 9755).", "r²SCAN single points in our DFT code, with a search for lower electronic states (96 atoms): 115 s on 8 vCPUs (AMD EPYC 9755).", "the phases, bands and saddle relaxed again in PBEsol, in our DFT code, with steps from PET-MAD (96 atoms): 676 s on 8 vCPUs (AMD EPYC 9755).", "PBEsol single points in our DFT code, with a search for lower electronic states (96 atoms): 100 s on 8 vCPUs (AMD EPYC 9755).", "the phases, bands and saddle relaxed again in LDA, in our DFT code, with steps from PET-MAD (96 atoms): 458 s on 8 vCPUs (AMD EPYC 9755).", "LDA single points in our DFT code, with a search for lower electronic states (96 atoms): 95 s on 8 vCPUs (AMD EPYC 9755).", "HSE06 single points in our DFT code, with a search for lower electronic states (96 atoms): 28 s on one H100.", "r²SCAN+rVV10 single points in our DFT code, with a search for lower electronic states and Berry phases (96 atoms): 219 s on 8 vCPUs (AMD EPYC 9755).", "r²SCAN single points in our DFT code, with a search for lower electronic states and Berry phases (96 atoms): 216 s on 8 vCPUs (AMD EPYC 9755).", "PBEsol single points in our DFT code, with a search for lower electronic states and Berry phases (96 atoms): 210 s on 8 vCPUs (AMD EPYC 9755).", "LDA single points in our DFT code, with a search for lower electronic states and Berry phases (96 atoms): 181 s on 8 vCPUs (AMD EPYC 9755)."]}